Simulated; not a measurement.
{"formula": "Ti13O22", "space_group": "P-1", "property": "relaxed structure and formation energy", "method": {"name": "r²SCAN+U (U = 1.4 eV on Ti)", "program": "dft", "known_error": "On oxides and halides with a U in our tests, it missed measured formation enthalpies by 0.03 eV per atom and volumes by 1% on average. Its competing phases and elements may have used any of our builds. Put on one zero, their energies agreed within 0.13 meV per atom in nine of ten, but about one magnetic run in fifty ended in another state."}, "notes": ["A learned potential took the relaxation's first steps, and DFT finished it. No distortion of lower symmetry was looked for, except any that an order of spins or orbitals brings, so the crystal may be unstable against one.", "The hull is built from a list of measured and predicted phases of these elements, in the same method. Most of those were relaxed by a learned potential and then loosely by DFT, which in a few left the potential's cell as it was.", "The energies of the metals with a U, and of O₂, F₂ and Cl₂, each have a shift that is fitted to measured formation enthalpies.", "A label such as Ti1 counts that element's sites, in the structure's order.", "The formation energy is relative to Ti's fitted energy and O₂'s fitted energy.", "Its gap is called direct or indirect in the zone of the magnetic cell, which is twice as large as the crystal's primitive cell and folds its bands.", "In our tests on six oxides and oxyhalides of Ti or V with one d electron, the gap in r²SCAN with a U was 0.1 to 0.7 eV too narrow in three, but about 0.8 too wide in the three whose measured gaps are only 0.1 to 0.2 eV.", "r²SCAN+U can choose the wrong magnetic order, or give one to a crystal that really has none.", "A U can give moments to a compound with one d electron that really has none, as it does the metal SrVO₃, and VO₂, whose ions really pair.", "With a U, an order of the d orbitals can distort a crystal far more than it really does."], "caution": "Some of these results are doubtful; see the notes after them.", "values": {"formation_energy_eV_per_atom": -3.189, "energy_above_hull_meV_per_atom": 38, "band_gap_eV": 0.78, "gap_is_direct": true, "least_direct_gap_eV": 0.78, "density_g_per_cm3": 3.89, "volume_Å3_per_atom": 11.89, "magnetic_order": "antiferromagnetic", "kind_of_order_is_decided_in_this_method": false, "net_moment_μB_per_formula_unit": 0.0, "dimensions_of_bonding": 3, "is_polar": false, "nearest_neighbours_Å": {"Ti–O": 1.83}, "neighbours": {"Ti1 and Ti2": "6 O at 2.00 to 2.13 Å [TiO₆ octahedron, angles 84 to 96°]", "Ti3, Ti4, Ti6, Ti11 and Ti13": "6 O at 1.83 to 2.22 Å [TiO₆ octahedron, uneven bonds, angles 75 to 114°]", "Ti5, Ti7, Ti8, Ti9, Ti10, Ti12 and Ti14": "6 O at 1.89 to 2.16 Å [TiO₆ octahedron, uneven bonds, angles 75 to 116°]", "O1, O2, O5, O6, O11, O12, O17, O18, O21 and O22": "3 Ti at 1.83 to 2.08 Å", "O3, O4, O7, O8, O10, O13, O15, O16, O19 and O20": "4 Ti at 1.89 to 2.22 Å", "O9 and O14": "4 Ti at 1.99 to 2.08 Å"}, "shortest_distances_of_other_pairs_Å": {"Ti–Ti": 2.82}, "lowest_mixture_of_other_formulas": [{"formula": "Ti3O5", "space_group": "Cmc2_1", "share_of_atoms": 0.914, "formation_energy_eV_per_atom": -3.22, "structure_is_from": "our own calculations"}, {"formula": "TiO2", "space_group": "I4_1/amd", "share_of_atoms": 0.086, "formation_energy_eV_per_atom": -3.301, "structure_is_from": "the Materials Project"}], "energy_above_that_mixture_meV_per_atom": 38}, "structure": {"cell": {"a": 7.729, "b": 7.733, "c": 14.009, "alpha": 89.83, "beta": 89.86, "gamma": 83.89}, "sites": [["Ti", "1a", 0, 0, 0], ["Ti", "1h", 0.5, 0.5, 0.5], ["Ti", "2i", 0.0367, 0.4325, 0.1492], ["Ti", "2i", 0.0674, 0.4622, 0.3498], ["Ti", "2i", 0.0735, 0.1861, 0.8139], ["Ti", "2i", 0.1762, 0.8318, 0.6544], ["Ti", "2i", 0.1847, 0.0721, 0.186], ["Ti", "2i", 0.2254, 0.2288, 0.4997], ["Ti", "2i", 0.2766, 0.2768, 0.9999], ["Ti", "2i", 0.3112, 0.4296, 0.6869], ["Ti", "2i", 0.329, 0.6729, 0.1576], ["Ti", "2i", 0.4286, 0.3138, 0.3126], ["Ti", "2i", 0.4351, 0.0356, 0.8483], ["Ti", "2i", 0.4609, 0.063, 0.648], ["O", "2i", 0.0085, 0.2511, 0.4148], ["O", "2i", 0.0254, 0.9761, 0.7446], ["O", "2i", 0.0483, 0.2223, 0.0788], ["O", "2i", 0.1063, 0.6283, 0.24], ["O", "2i", 0.1075, 0.3846, 0.5977], ["O", "2i", 0.1189, 0.3887, 0.9016], ["O", "2i", 0.1251, 0.6045, 0.7429], ["O", "2i", 0.1375, 0.8614, 0.1021], ["O", "2i", 0.1989, 0.3026, 0.2482], ["O", "2i", 0.2241, 0.0494, 0.9201], ["O", "2i", 0.2345, 0.01, 0.5785], ["O", "2i", 0.2488, 0.4943, 0.0823], ["O", "2i", 0.278, 0.4549, 0.4183], ["O", "2i", 0.3034, 0.1994, 0.749], ["O", "2i", 0.355, 0.6455, 0.6079], ["O", "2i", 0.3672, 0.8897, 0.2376], ["O", "2i", 0.3804, 0.1175, 0.4014], ["O", "2i", 0.3886, 0.1181, 0.0979], ["O", "2i", 0.391, 0.8706, 0.7442], ["O", "2i", 0.4458, 0.294, 0.5769], ["O", "2i", 0.4767, 0.5242, 0.2403], ["O", "2i", 0.4935, 0.2503, 0.9174]], "relaxed_in": "r²SCAN+U (U = 1.4 eV on Ti)", "before_relaxation": {"source": "a calculated one from the Materials Project", "space_group": "Cmce", "cell": {"a": 11.498, "b": 10.111, "c": 13.95}, "sites": [["Ti", "4a", 0, 0, 0], ["Ti", "8d", 0.267, 0, 0], ["Ti", "8f", 0, 0.1643, 0.3439], ["Ti", "16g", 0.1286, 0.0676, 0.8168], ["Ti", "16g", 0.2396, 0.1872, 0.15], ["O", "8e", 0.25, 0.0341, 0.25], ["O", "8f", 0, 0.0153, 0.2522], ["O", "8f", 0, 0.1485, 0.8997], ["O", "16g", 0.1254, 0.1028, 0.4189], ["O", "16g", 0.1267, 0.0828, 0.08], ["O", "16g", 0.1319, 0.2438, 0.7577], ["O", "16g", 0.2467, 0.1434, 0.9075]]}}, "notes_on_the_results": {"notes": ["The crystal's relaxation began in space group Cmce with 70 atoms in the primitive cell, and didn't keep that symmetry.", "Through its 6 O, each Ti shares a face with 0 to 1 Ti, edges with 4 to 6 Ti, and corners with 4 to 7 Ti (Ti–O–Ti 111 to 169°).", "The Ti₃O₅ in the mixture lies 24 meV per atom below a measured form, which is in space group C2/m (COD 2310725).", "The TiO₂ in the mixture lies 8 meV per atom below its usual form, which is in space group P4_2/mnm (COD 9001681).", "Another structure of this formula, one from the Materials Project in space group P2_1, lies 3 meV per atom above the crystal, which counts as a tie, and has nearly the same volume.", "The magnetic order is undecided, since the lowest states are too close to rank with confidence.", "Against the structure on which the magnetic orders were first compared, the lowest one's relaxation shifts atoms by up to 0.09 Å.", "Occupations of the d shells' natural orbitals, out of 1 for each spin, with U = 1.4 eV on Ti: Ti1, majority 0.93, 0.24, 0.18, 0.12, 0.10 and minority 0.22, 0.18, 0.12, 0.11, 0.07; Ti2, majority 0.94, 0.24, 0.18, 0.13, 0.12 and minority 0.22, 0.17, 0.12, 0.10, 0.07; Ti9, majority 0.88, 0.25, 0.20, 0.13, 0.12 and minority 0.22, 0.19, 0.11, 0.10, 0.08; Ti8, majority 0.85, 0.25, 0.20, 0.13, 0.11 and minority 0.23, 0.20, 0.12, 0.11, 0.10. Other sites are left out.", "The electrons with a U may settle in several states, and this is the lowest that a search found in this cell. The orbitals with a U have less symmetry than the starting structure, and the atoms were free to follow."]}, "run_times": {"relaxation_and_ground_state": ["The learned potential PET-MAD, first guess at the structure, which DFT may not use (70 atoms): 15 s on 4 vCPUs (AMD EPYC).", "r²SCAN+U single point, 126 runs: from 21 s (70 atoms, 32 k-points, light settings) to 23 min (70 atoms, 48 k-points, spin-polarised, light settings) on 16 vCPUs, summing to 6.2 h.", "r²SCAN+U single point (70 atoms, 48 k-points, spin-polarised, light settings): 8.1 min on 32 vCPUs (Intel Xeon).", "r²SCAN+U search for the lowest filling of the orbitals, 3 runs (spin-polarised, light settings): from 4.9 min (140 atoms, 2 k-points) to 18 min (70 atoms, 4 k-points) on 16 vCPUs, summing to 37 min.", "r²SCAN+U relaxation, 17 runs: from 1.9 min (70 atoms, 32 k-points, 15 steps) to 80 min (70 atoms, 32 k-points, spin-polarised, 28 steps) on 16 vCPUs, summing to 4.3 h.", "r²SCAN+U single point, 32 runs (70 atoms, 48 k-points, spin-polarised, light settings): 3.1 to 28 min each on 16 vCPUs, summing to 6.4 h.", "r²SCAN+U single point, 8 runs (spin-polarised, light settings): from 6.2 min (140 atoms, 24 k-points) to 90 min (70 atoms, 48 k-points) on 32 vCPUs (Intel Xeon), summing to 4.4 h.", "r²SCAN+U single point, with its SCF unconverged, 6 runs (70 atoms, 48 k-points, spin-polarised, light settings): 9.0 to 51 min each on 16 vCPUs, summing to 3.0 h.", "r²SCAN+U single point with band energies, 3 runs (140 atoms, 24 k-points, spin-polarised): from 5.7 min (bands at 45 k-points) to 7.4 min (bands at 70 k-points) on 16 vCPUs (AMD EPYC), summing to 19 min.", "Together these used 478 vCPU-hours."]}}